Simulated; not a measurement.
{"formula": "Sr2Bi2O5", "space_group": "P2_1/m", "property": "point defect", "of": {"defect": "Li on Sr's site", "site": ["Sr", "2e", 0.1058, 0.25, 0.1495]}, "method": {"name": "HSE06 supercell at one k-point, with the atoms held where r²SCAN left them after a search in PBEsol, and corrected for its size", "program": "VASP 6.6.1, with our DFT code for the band gap and the permittivities, and pydefect 0.10.1 for the correction", "known_error": "Only two deep acceptors' levels were checked, which were 0.06 and 0.13 eV deeper than measured; it binds localised holes less deeply than our study in r²SCAN, by up to 2 eV in the widest gaps."}, "notes": ["Charges from +1 to −1 were calculated, in a supercell of 54 atoms whose images lie 9.7 Å apart. There, at one mean-value k-point, away from Γ, VASP relaxed eleven defect structures with PBEsol, and then, with r²SCAN, the best at each charge that the defect held. A relaxation stops, often at its first step in the second functional, once it is predicted to gain under 4 meV more in the first or 8 meV in the second, and that gain is counted. One that runs out of steps may have up to 50 meV left. The size correction (after Kumagai and Oba) uses a static permittivity of 8.6 to 10.5 by axis. Of two sites it is on the one that is lowest at a charge of −1, by 0.20 eV in PBEsol. Its other charges were started only there, and on another site its levels may differ.", "Only the nearest neighbours are listed, so longer bonds may be left out.", "In such a compound of Bi, HSE06's gap may be too wide as well as too narrow, and the levels' depths err with it."], "values": {"host_band_gap_eV": 3.21, "stable_charges": [0, -1], "further_charges_may_be_stable": true, "transition_levels": [{"charges": "0/-1", "above_valence_band_eV": 0.97, "below_conduction_band_eV": 2.24}]}, "structure": {"cell": {"a": 7.433, "b": 6.186, "c": 7.666, "beta": 104.49}, "sites": [["Sr", "2e", 0.1058, 0.25, 0.1495], ["Sr", "2e", 0.1325, 0.25, 0.6579], ["Bi", "2e", 0.617, 0.25, 0.0364], ["Bi", "2e", 0.6333, 0.25, 0.5256], ["O", "2e", 0.5162, 0.25, 0.7518], ["O", "4f", 0.1719, 0.5106, 0.4091], ["O", "4f", 0.1865, 0.5106, 0.9276]], "relaxed_in": "r²SCAN", "starting_structure": "a calculated one from the Materials Project"}, "ground_state": {"method": "r²SCAN", "program": "our DFT code", "energy_above_hull_meV_per_atom": 0, "magnetic_order": "none"}, "notes_on_the_results": {"notes": ["VASP then ran HSE06 on three of the defect's structures and on the perfect cell, with the atoms held. Those are the states that were stable in r²SCAN or might become so, and the hybrid hasn't tested any other charge. The valence-band top is the perfect cell's highest level, moved by r²SCAN's step from its k-point to the true top, and the gap of 3.2 eV is HSE06's by our DFT code. These values leave out spin–orbit coupling, which narrows the ground state's gap by 0.06 eV.", "As the Fermi level rises through the gap, the defect's charge goes from 0 to −1. (0/−1) lies 0.97 eV above the valence-band top and 2.24 eV below the conduction-band bottom. No positive state was found to be stable in the gap (but no starting structure put a second hole into the first one's distortion).", "Counting from the valence-band top, the study from r²SCAN's energies, in the same gap, has (0/−1) at 1.30 eV. That study's energy at a charge of 0 isn't plain r²SCAN's, whose self-interaction tends to spread a carrier. The trapped hole's energy is taken from its orbital, as calculated in the same structure without that carrier.", "At a charge of −1, it has 4 O at 2.23 to 2.33 Å, where Sr had 6 O at 2.51 to 2.57 Å (of which 2 O are now 3.15 to 3.19 Å away), and lies 0.5 Å off the site. At a charge of 0, with one unpaired electron and 66% of the atoms' spin on two O, it has 3 O at 1.94 to 2.18 Å, where Sr had 6 O at 2.51 to 2.57 Å (of which 3 O are now 2.90 to 3.64 Å away), and lies 0.6 Å off the site, and one O atom has moved 0.9 Å away from the defect's site.", "With self-interaction taken out, the study in r²SCAN traps a hole 1.30 eV from the valence-band top, at a charge of 0. Methods can differ by half an eV or more on such a carrier, even on one structure.", "The remaining notes are on the crystal's structure and ground state.", "Without spin–orbit coupling, a wide gap in r²SCAN of an oxide of Bi is typically within about 10% of the measured edge of absorption."]}, "run_times": {"this_property": ["Our DFT code, r²SCAN single point (18 atoms, 24 k-points): 19 s on 4 vCPUs (Intel Xeon Platinum 8259CL).", "Our DFT code, HSE06 single point with band energies (18 atoms, 24 k-points, bands at 3 k-points): 1.8 min on 16 vCPUs (AMD EPYC).", "Our DFT code, r²SCAN single point with band energies (18 atoms, 75 k-points, bands at 4 k-points): 19 s on 4 vCPUs (AMD EPYC).", "Our DFT code, r²SCAN DFPT Γ-point phonons, permittivity and Born charges with their ground state (18 atoms, 48 k-points, further k-points of its own for the field's response): 92 s on 16 vCPUs (AMD EPYC).", "pydefect, finite-size charge corrections, 21 runs: 2 to 4 s each on 4 vCPUs, summing to 52 s.", "Its runs, timed or not, include those on the perfect crystal, and the semilocal search for the defect's structures."]}}